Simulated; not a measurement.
{"title": "The residual resistivity of W2N (fcc metal with ordered N in half of its octahedral holes) with Si on sites of W, 3.1 for each 100 of all its sites, which is 5% of its W sites", "composition, at.%": {"W": 63.5, "N": 33.3, "Si": 3.1}, "the perfect crystal": "W2N (fcc metal with ordered N in half of its octahedral holes), I4_1/amd (141)", "series": ["The residual resistivity of W2N (fcc metal with ordered N in half of its octahedral holes) with Si on sites of W", "The residual resistivity of W2N (fcc metal with ordered N in half of its octahedral holes) with defects, about 3 for each 100 of all the crystal's sites", "The residual resistivity of nitrides with Si on sites of the other element, about 3 for each 100 of all the crystal's sites"], "method": "The Kubo–Greenwood formula, summed by our own script on the levels and velocities of plane-wave PAW DFT in VASP 6.6.1, in r²SCAN, PBEsol and LDA, all on structures that PBEsol relaxed at 520 eV on 2×2×2 k-points. Each method has one self-consistent run on each cell, on 8 other inequivalent k-points, at 400 eV, with a Gaussian smearing of 0.1 eV and the PBE PAW datasets N, Si and W. The runs have no spin, and no moments were tried. A periodic cell conducts perfectly by itself, so each one's conductivity, as a mean over directions, was summed with an added scattering rate η of 0.1 to 0.5 eV (a Lorentzian's half width), and fitted to 1/(ρ + aη) + cη. The result is the cells' mean ρ, and the extrapolation is our own. The atoms are at rest, so it leaves out phonons, as well as grain boundaries, surfaces, spin–orbit coupling and localisation beyond the cell.", "structures found by": "Three supercells of different shapes each had 128 W and 64 N sites. In each, 6 random W atoms were replaced by Si. Each cell was shaken and relaxed on the learned potential PET-MAD, and PBEsol then relaxed its atoms and its cell. The disorder is frozen in, and wasn't annealed. We didn't calculate whether the crystal would hold so much, or would hold it in this form, so a real film may instead have other defects, clusters or a second phase.", "our tests": "We compared about 680 of our results with about 3 defects for each 100 sites, in PBEsol, with the dilute limit by another method and program, which they needn't match exactly. In hosts with ample carriers, about 530 defects with no spin gave a median of 0.99 times that limit, with four fifths between 0.78 and 1.22 times, and all between 0.3 and 2.5. Another 70 weak scatterers, whose limit is under 5 µΩ·cm, gave 0.8 to 2.3 times, and 34 that were run with spin 0.2 to 1.9. In semimetals and other hosts with few carriers, 46 gave 0.1 to 3.3 times. That leaves out the cases that we call unresolved and ten whose guests lay in another place, and no larger amount was compared. The functionals share these errors, so their spread is no bound on them.", "lab check": "This method narrowly passed its lab check on crystals. r²SCAN (or PBEsol, for three with moments) was off by a factor of 1.32 on average, where our limit for passing is 1.35, against the measured residual resistivities of 21 crystals with 2 to 26% of vacancies or solutes. It gave 0.6 to 1.3 times the measured value, but 3.5 times for one nitride whose perfect crystal is unstable. It put in the right order all ten pairs that differ only in amount, and whose measured values differ by over 20%. None had interstitials or exchanged atoms, and none was of NiAl, TiN, Ru, Mo, Rh or Ir.", "doubts": ["Some of these results are doubtful; see the notes after them."], "results": {"r²SCAN": {"the residual resistivity, in µΩ·cm": 75.9, "the same from each cell alone, µΩ·cm": [77.0, 72.4, 78.2], "the same from η of 0.2 to 0.6 eV, µΩ·cm": 78.7, "the same for the perfect crystal, which should give zero, µΩ·cm": 2.6, "states at the Fermi level, per eV and atom": 0.46, "the perfect crystal's states there": 0.56}, "PBEsol": {"the residual resistivity, in µΩ·cm": 74.2, "the same from each cell alone, µΩ·cm": [75.7, 69.7, 77.4], "the same from η of 0.2 to 0.6 eV, µΩ·cm": 77.0, "the same for the perfect crystal, which should give zero, µΩ·cm": 2.8, "states at the Fermi level, per eV and atom": 0.48, "the perfect crystal's states there": 0.6}, "LDA": {"the residual resistivity, in µΩ·cm": 74.1, "the same from each cell alone, µΩ·cm": [75.5, 69.4, 77.3], "the same from η of 0.2 to 0.6 eV, µΩ·cm": 76.9, "the same for the perfect crystal, which should give zero, µΩ·cm": 2.8, "states at the Fermi level, per eV and atom": 0.48, "the perfect crystal's states there": 0.6}}, "the methods' range, as % of their mean": 2, "the resistivity over the number of defects for each 100 of all the sites, µΩ·cm": {"r²SCAN": 24, "PBEsol": 24, "LDA": 24}, "each element's rough share of the states at the Fermi level within the atoms' spheres, in r²SCAN, %": {"W": 93, "N": 7, "Si": 1}, "the relaxed cells, in PBEsol": {"density, g/cm³": 17.1, "the perfect crystal's density, g/cm³": 17.8, "swelling over the perfect crystal with as many sites, % by volume (unsure by 0.5 points or more)": -0.1, "the largest principal strain of any cell against the perfect crystal, at equal volumes, % (unsure by up to 2 points)": 1.1, "rms move of the atoms from their sites, Å": 0.16, "shortest and typical distance from an atom of the first element to the nearest of the second, Å": {"Si–Si": [2.34, 3.74], "Si–N": [1.75, 1.81], "Si–W": [2.43, 2.47], "N–N": [2.43, 2.8], "N–W": [2.02, 2.09], "W–W": [2.58, 2.72]}}, "the first cell": {"vectors, Å": [[-6.353, -10.647, -3.982], [10.559, -6.39, -3.929], [2.148, -6.375, 11.861]], "atoms, Å": [["N", 2.08, -14.97, -4.01], ["N", 2.08, -12.66, -1.95], ["N", 2.13, -19.16, 3.97], ["N", 2.11, -17.02, 5.93], ["N", 4.26, -17.04, 0.74], ["N", 4.25, -14.83, 1.96], ["N", 6.26, -14.96, -3.94], ["N", 6.32, -12.79, -1.93], ["N", 6.36, -19.15, 3.98], ["N", 6.35, -17.01, 5.9], ["N", -4.19, -12.67, -0.04], ["N", 6.38, -17.03, -2.15], ["N", -2.18, -10.64, -3.98], ["N", -2.14, -8.32, -2.13], ["N", -2.12, -14.85, 3.9], ["N", -2.12, -12.77, 5.91], ["N", 0.04, -12.92, 0.04], ["N", 0.02, -10.65, 1.96], ["N", 2.04, -10.76, -3.84], ["N", 2.02, -8.52, -2.61], ["N", 2.12, -14.91, 4.03], ["N", 2.11, -12.73, 5.91], ["N", 4.25, -12.85, -0.02], ["N", 4.24, -10.63, 2.03], ["N", 6.3, -10.65, -3.93], ["N", 6.27, -8.53, -1.93], ["N", 6.34, -14.91, 4.1], ["N", 6.35, -12.78, 5.95], ["N", 8.47, -12.8, 0.0], ["N", 8.49, -10.63, 2.02], ["N", -2.16, -10.63, 3.81], ["N", 8.52, -14.9, 1.98], ["N", -0.12, -8.4, 0.09], ["N", 0.0, -6.4, 1.99], ["N", 0.01, -12.75, 7.87], ["N", 0.01, -10.55, 9.84], ["N", 2.13, -10.66, 3.86], ["N", 2.12, -8.5, 5.16], ["N", 4.34, -8.53, 0.04], ["N", 4.22, -6.48, 1.98], ["N", 4.22, -12.63, 8.02], ["N", 2.08, -4.35, -1.97], ["N", 6.35, -10.67, 3.98], ["N", 6.3, -8.49, 5.96], ["N", 8.53, -8.53, 0.04], ["N", 2.12, -17.02, -2.04], ["N", 8.46, -12.78, 7.88], ["N", 6.32, -4.26, -1.92], ["N", 10.58, -10.59, 3.99], ["N", 4.22, -19.27, 1.95], ["N", 0.0, -4.22, -0.02], ["N", -0.01, -2.13, 2.04], ["N", 0.0, -8.51, 7.96], ["N", 10.58, -12.81, 5.97], ["N", 2.14, -6.29, 3.89], ["N", 2.15, -4.27, 5.94], ["N", 4.22, -4.25, -0.01], ["N", -2.16, -12.96, -2.09], ["N", 4.25, -8.44, 7.92], ["N", -2.14, -17.05, 5.96], ["N", 6.43, -6.47, 3.98], ["N", 0.0, -14.9, 1.99], ["N", 2.15, -6.37, 11.77], ["N", 4.2, -14.9, -5.91], ["Si", 4.25, -16.97, 2.52], ["Si", -1.59, -10.66, -1.26], ["Si", 0.35, -10.16, -0.05], ["Si", 4.19, -14.98, 7.49], ["Si", 2.44, -8.47, 0.13], ["Si", 2.1, -8.66, 3.4], ["W", 2.09, -14.91, -1.9], ["W", 4.2, -14.85, -3.81], ["W", 4.21, -15.03, -0.1], ["W", 2.12, -14.83, 1.9], ["W", 2.11, -19.16, 6.06], ["W", 4.25, -19.13, 4.05], ["W", 2.1, -12.82, -4.04], ["W", -0.05, -12.84, -2.05], ["W", 6.23, -17.04, -0.01], ["W", 6.35, -17.03, 3.78], ["W", 4.23, -17.05, 5.88], ["W", 6.36, -14.91, -1.83], ["W", -2.19, -8.37, -0.04], ["W", -2.09, -8.55, 3.81], ["W", 6.36, -14.8, 1.98], ["W", 4.21, -12.79, -5.78], ["W", -2.1, -12.69, 8.0], ["W", 6.3, -12.76, -4.04], ["W", 4.18, -12.84, -2.11], ["W", -4.22, -12.76, 2.06], ["W", -2.08, -12.88, 0.01], ["W", -2.06, -12.73, 3.82], ["W", 6.34, -19.28, 1.87], ["W", -0.12, -10.75, -3.77], ["W", -2.05, -10.61, 1.7], ["W", -2.13, -14.9, 6.0], ["W", 0.02, -14.87, 4.08], ["W", -0.03, -14.91, 7.72], ["W", -4.24, -8.42, -2.12], ["W", 0.04, -12.77, 2.1], ["W", 2.12, -12.86, 0.13], ["W", 2.14, -12.75, 3.8], ["W", 0.02, -12.8, 5.78], ["W", 2.08, -10.49, -1.79], ["W", 4.17, -10.76, -3.83], ["W", 4.36, -10.7, -0.08], ["W", 2.12, -10.65, 1.68], ["W", 2.14, -14.9, 6.14], ["W", 4.23, -14.86, 4.09], ["W", -0.04, -8.46, -2.05], ["W", 4.23, -12.75, 2.08], ["W", 6.35, -12.72, 0.16], ["W", 6.31, -12.76, 3.85], ["W", 4.21, -12.83, 5.91], ["W", 6.37, -10.64, -1.84], ["W", 8.44, -10.65, -3.84], ["W", 8.51, -10.66, -0.08], ["W", 6.38, -10.63, 1.87], ["W", 6.28, -14.89, 6.21], ["W", 8.42, -14.9, 4.07], ["W", 6.29, -8.51, -4.01], ["W", 4.1, -8.53, -2.08], ["W", 8.42, -12.79, 2.1], ["W", 0.01, -6.27, 4.09], ["W", 10.57, -12.77, 3.85], ["W", 8.45, -12.77, 5.79], ["W", -2.14, -10.62, 5.96], ["W", -0.02, -10.71, 4.05], ["W", -0.02, -10.62, 7.72], ["W", 8.45, -17.02, 5.84], ["W", -0.02, -8.5, 2.19], ["W", 0.14, -8.49, 5.86], ["W", -2.15, -6.3, -1.89], ["W", 2.11, -12.61, 8.01], ["W", -0.12, -6.34, -0.12], ["W", 8.43, -12.79, -2.1], ["W", 2.12, -10.52, 5.96], ["W", 4.25, -10.76, 4.14], ["W", 4.22, -10.58, 7.79], ["W", 2.13, -10.57, 9.74], ["W", 4.26, -8.54, 2.21], ["W", 6.4, -8.53, 0.16], ["W", 6.36, -8.53, 3.85], ["W", 4.1, -8.5, 5.85], ["W", 2.08, -6.55, -1.8], ["W", 6.32, -12.65, 8.05], ["W", 4.33, -6.37, -0.13], ["W", 2.12, -6.45, 1.77], ["W", 6.38, -10.61, 6.07], ["W", 8.48, -10.68, 4.11], ["W", 8.43, -10.66, 7.84], ["W", 4.18, -4.18, -2.1], ["W", 8.47, -8.52, 2.15], ["W", 10.61, -8.55, 0.2], ["W", 4.25, -19.04, -0.1], ["W", 2.12, -19.26, 1.87], ["W", 6.37, -6.42, -1.87], ["W", 10.59, -12.78, 8.07], ["W", 8.41, -6.4, -0.17], ["W", 6.36, -6.43, 1.89], ["W", 10.58, -10.68, 6.09], ["W", -4.24, -14.96, 4.04], ["W", 6.32, -21.32, 3.84], ["W", 2.09, -14.9, -6.11], ["W", 0.05, -4.25, 2.08], ["W", 2.11, -4.32, 0.12], ["W", 2.16, -4.25, 3.83], ["W", 10.61, -10.57, 1.89], ["W", 10.54, -14.89, 6.15], ["W", 2.12, -8.48, 7.95], ["W", -0.02, -2.1, -0.06], ["W", 8.42, -8.53, -2.05], ["W", 2.14, -6.48, 5.96], ["W", 4.26, -6.32, 4.07], ["W", 4.26, -6.36, 7.81], ["W", 2.13, -6.37, 9.68], ["W", 4.25, -4.34, 2.09], ["W", -0.03, -14.96, -3.8], ["W", -0.02, -14.98, -0.12], ["W", -2.1, -14.89, 1.81], ["W", 4.25, -8.51, 10.03], ["W", 6.37, -8.5, 8.05], ["W", -2.15, -12.75, -4.13], ["W", -4.22, -12.86, -2.14], ["W", 0.02, -17.03, 2.1], ["W", 2.27, -17.05, 0.05], ["W", 2.14, -17.04, 3.79], ["W", 0.0, -17.05, 5.79], ["W", 4.21, -17.04, -5.9], ["W", -4.21, -10.64, -3.77], ["W", -3.97, -10.63, -0.4], ["W", 4.26, -17.03, -2.08]]}, "notes_on_the_results": {"doubts": ["In our other runs this crystal has imaginary harmonic phonons in PBEsol, though those hadn't converged with their meshes, and the perfect supercell's atoms moved little here. ", "In the relaxation up to 5 of a cell's atoms on sites moved by over 0.6 Å, so many of its defects may have changed their form, and the name says only how they began."]}, "run_times": ["relaxations with the learned potential PET-MAD, and not DFT, 4 runs (192 atoms): 22 to 58 s each on 4 vCPUs (Intel Xeon).", "PBEsol relaxation, in VASP, 7 runs (192 atoms): 2,531 to 5,774 s each on 32 vCPUs (AMD EPYC, Intel Xeon).", "r²SCAN single point with optical matrix elements, in VASP, 6 runs (192 atoms): 1,267 to 2,550 s each on 32 vCPUs (AMD EPYC, Intel Xeon).", "PBEsol single point with optical matrix elements, in VASP, 6 runs (192 atoms): 1,005 to 2,475 s each on 32 vCPUs (AMD EPYC, Intel Xeon).", "LDA single point with optical matrix elements, in VASP, 6 runs (192 atoms): 734 to 1,901 s each on 32 vCPUs (AMD EPYC, Intel Xeon)."]}